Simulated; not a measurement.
{"formula": "BaMg2FeH8", "space_group": "P-3m1", "property": "refractive index and optical absorption", "method": {"name": "r²SCAN by independent particles, moved to HSE06's gap, without excitons, local fields, phonons or spin–orbit coupling", "program": "dft"}, "notes": ["The onsets share the error of HSE06's gap. In our tests on eight compounds of Cr, Fe, Co or Ni without moments, HSE06's gap was always wider than the measured one, by 0.5 to 2.3 eV, about as much as it lay above plain r²SCAN's.", "The remaining notes are on the crystal's structure and ground state.", "The gap in r²SCAN is typically 20 to 30% too narrow, by our tests."], "caution": "Some of these results are doubtful; see the notes after them.", "values": {"refractive_index_at_long_wavelengths": 1.95, "electronic_permittivity": 3.79, "refractive_index_at_589_nm": 1.99, "refractive_index_at_589_nm_by_polarisation": {"across c": 2.0, "along c": 1.98}, "birefringence_at_long_wavelengths": 0.015, "birefringence_at_589_nm": 0.014, "abbe_number": 29, "onset_of_direct_absorption_at_1_per_μm_eV": 3.98, "onset_above_band_gap_eV": 0.47, "onset_of_direct_absorption_at_10_per_μm_eV": 5.53, "direct_absorption_at_589_nm_per_μm": 0, "efficiency_of_an_ideal_solar_cell_0.5_μm_thick_by_direct_absorption_percent": 0.2}, "structure": {"cell": {"a": 4.533, "c": 6.911}, "sites": [["Ba", "1a", 0, 0, 0], ["Mg", "2d", "1/3", "2/3", 0.389], ["Fe", "1b", 0, 0, 0.5], ["H", "2d", "1/3", "2/3", 0.1125], ["H", "6i", 0.1598, 0.8402, 0.6353]], "relaxed_in": "r²SCAN", "starting_structure": "a calculated one from the Materials Project"}, "ground_state": {"method": "r²SCAN", "program": "dft", "energy_above_hull_meV_per_atom": 0, "magnetic_order": "none"}, "notes_on_the_results": {"notes": ["The shift to HSE06's gap, of 1.56 eV, is probably set by d or f levels. It would then be false for the other transitions, and this spectrum far from the real one.", "Every transition is moved up by 1.56 eV, which makes the least direct gap 3.64 eV, as in HSE06. The band gap in HSE06 is 3.52 eV, and without phonons nothing is absorbed between the two.", "The transition across r²SCAN's least direct gap, at M, is forbidden or nearly so: its Kane energy 2|p|²/m is under 0.01 eV. The first transition at that point whose mean Kane energy is 1 eV or more lies 2.70 eV higher.", "Direct absorption that is under 1 per μm, but can still matter in a thick piece, begins at the least direct gap of 3.64 eV.", "Some polarisation reaches 1 per μm at 3.97 eV, and at 4.05 eV all of them do, a spread of 0.08 eV. By axis, it is first reached at 3.97 eV across c and 4.05 eV along c.", "Up to 11 eV, the mean ε₂, smoothed, has a peak of 6.7 at 8.5 eV.", "If this gap lies between the filled and the empty d levels of Fe, HSE06 may overstate it, since in pyrite it sets such levels over 1 eV farther apart than GW does (Zhang and Jiang, 2021, Front. Chem. 9, 747972). The onsets would then be too high, and the index too low."], "on_the_method": {"known_error": "In our test on pyrite, in which so large a shift was set by d levels, this method put the edge of absorption over 1 eV too high."}}, "run_times": {"this_property": ["HSE06 single point with band energies (12 atoms, 100 k-points, bands at 4 k-points): 12 s on 16 vCPUs (AMD EPYC).", "r²SCAN single point with independent-particle optics, 2 runs (12 atoms, 144 k-points): 13 s (1 k-point for the optics, 27 empty bands) and 7.0 min (41 empty bands) on 4 vCPUs (Intel Xeon).", "Together these used 32 vCPU-minutes."]}}